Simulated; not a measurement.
{"formula": "Al2Ge2O7", "space_group": "C2/c", "property": "thermal expansion", "method": {"name": "the quasi-harmonic approximation to first order (Grüneisen's relation), by finite displacements in r²SCAN", "program": "The DFT code for the forces and stresses, with our own scripts for the phonons and their sums", "known_error": "In our test of r²SCAN on 31 insulators without moments, mostly simple and all bonded in three dimensions, the mean coefficient near 300 K was typically 9% from the measured one, and nine in ten were within 20%, while the seven whose axes were compared, all uniaxial, were typically 1 × 10⁻⁶/K off along an axis and 4 at worst, which a crystal that expands more may exceed."}, "notes": ["The phonons are frozen waves at 2 special wavevectors, in supercells of up to 88 atoms, with the crystal pulled and pushed by up to 0.8%.", "The modes and the stiffness are kept as at 0 K, so above 300 K a real crystal's coefficient usually rises further than these do.", "The full quasi-harmonic approximation, which lets the crystal soften as it swells and here, as a simplification, takes each frequency as a straight line in the strain, tends to overshoot in insulators.", "The listed modes are at the volume of 0 K, and their Grüneisen parameters are for pressure from all sides. A single mode's is less sure than a group's, above all at a low frequency.", "Left out are defects, melting and other changes of phase, and any anharmonicity beyond the modes' shift with strain.", "A mean coefficient is over the directions, and at one temperature unless a range is named. The bulk moduli are Reuss's bound. Those at 0 and 300 K are the static lattice's at those temperatures' volumes, so they have only the softening that comes from swelling. The modes are grouped by frequency, and their Grüneisen parameters are weighted by heat capacity. Those, the thermal pressures and any compliances are at the volume of 0 K with zero-point motion, and the mean coefficient is the thermal pressure over three times the modulus there.", "Wavevectors q are in the reciprocal axes of the conventional cell.", "The remaining notes are on the crystal's structure and ground state.", "The gap in r²SCAN is typically 20 to 30% too narrow, by our tests."], "caution": "Some of these results are doubtful; see the notes after them.", "structure": {"cell": {"a": 7.159, "b": 7.742, "c": 9.716, "beta": 110.5}, "sites": [["Al", "8f", 0.1706, 0.0769, 0.4788], ["Ge", "8f", 0.2406, 0.2518, 0.7945], ["O", "4e", 0, 0.6657, 0.25], ["O", "8f", 0.1008, 0.0831, 0.1026], ["O", "8f", 0.2111, 0.2723, 0.3714], ["O", "8f", 0.2135, 0.4314, 0.1016]], "relaxed_in": "r²SCAN", "starting_structure": "a measured one from the Crystallography Open Database"}, "values": {"mean_linear_expansion_at_300_K_1e-6_per_K": 2.6, "expansion_by_axis_at_300_K_1e-6_per_K": {"a": 3.4, "b": 3.1, "c": 2.5}, "principal_expansions_at_300_K_1e-6_per_K": [0.3, 3.1, 4.3], "mean_linear_expansion_by_temperature_1e-6_per_K": {"100 K": null, "200 K": 1.3, "300 K": 2.6, "400 K": 3.4, "500 K": 3.9, "700 K": 4.4, "1000 K": 4.8, "1300 K": 4.9}, "mean_linear_expansion_from_300_to_1000_K_1e-6_per_K": 4.1, "fully_quasi_harmonic_expansion_at_300_K_1e-6_per_K": 2.6, "mean_gruneisen_parameter_at_300_K": 0.37, "mean_frequency_by_third_of_the_modes_cm-1": {"lowest": 184, "middle": 419, "highest": 779}, "gruneisen_parameter_by_third_of_the_modes": {"lowest": -0.1, "middle": 0.6, "highest": 0.9}, "part_of_mean_expansion_by_third_of_the_modes_1e-6_per_K": {"lowest": -0.2, "middle": 1.5, "highest": 1.2}, "thermal_pressure_at_300_K_MPa_per_K": 0.88, "zero_point_swelling_percent_of_volume": 0.71, "volume_at_300_K_Å3_per_atom": 11.55, "density_at_300_K_g_per_cm3": 4.07, "static_bulk_modulus_GPa": 116, "bulk_modulus_at_0_K_GPa": 114, "bulk_modulus_at_300_K_GPa": 114, "heat_capacity_at_constant_pressure_at_300_K_J_per_K_mol_atoms": 16.8, "specific_heat_at_300_K_J_per_g_K": 0.593, "calculated_wavevectors": [{"at": "q = (1/2, 0, −1/2)", "percent_of_zone": 50.0, "modes_as_cm-1_and_gruneisen_parameter": [[88, 0.4], [91, 0.0], [110, 0.0], [110, 0.3], [124, -0.4], [131, -0.2], [134, -0.5], [136, -0.6], [145, -0.8], [173, -0.04], [181, 0.01], [193, -0.3], [203, 0.17], [205, -0.38], [212, 0.19], [214, 0.47], [230, 0.24], [234, 0.29], [262, 0.37], [269, -0.3], [283, 0.26], [289, -0.14], [308, 0.58], [317, -0.12], [324, 0.3], [327, 0.51], [352, 0.33], [358, 0.18], [360, 0.61], [361, 0.81], [379, 0.7], [384, 0.74], [400, 0.25], [402, 0.4], [460, 1.21], [467, 1.02], [473, 0.72], [475, 0.52], [485, 0.79], [488, 0.85], [503, 0.94], [507, 0.85], [548, 0.9], [551, 1.04], [575, 0.98], [576, 1.1], [589, 1.05], [606, 0.95], [611, 1.16], [617, 1.11], [650, 1.2], [657, 1.21], [729, 0.99], [741, 0.92], [769, 0.89], [800, 0.79], [856, 0.8], [859, 0.85], [863, 0.87], [877, 0.85], [916, 0.85], [937, 0.8], [961, 0.47], [971, 0.46], [971, 0.55], [1002, 0.53]]}, {"at": "q = (0, 1/2, 1/2)", "percent_of_zone": 50.0, "modes_as_cm-1_and_gruneisen_parameter": [[89, -0.5], [89, -0.5], [102, -0.1], [102, -0.1], [129, 0.3], [129, 0.3], [140, -0.3], [140, -0.3], [180, -0.3], [180, -0.3], [193, 0.09], [193, 0.09], [206, 0.12], [206, 0.12], [221, -0.16], [221, -0.16], [250, -0.11], [250, -0.11], [259, 0.29], [259, 0.29], [267, 0.15], [267, 0.15], [304, 0.17], [304, 0.17], [321, 0.52], [321, 0.52], [347, 0.46], [347, 0.46], [366, 0.52], [366, 0.52], [378, 0.64], [378, 0.64], [410, 0.52], [410, 0.52], [451, 0.64], [451, 0.64], [464, 0.7], [464, 0.7], [484, 1.06], [484, 1.06], [529, 0.67], [529, 0.67], [549, 1.08], [549, 1.08], [579, 1.22], [579, 1.22], [599, 0.95], [599, 0.95], [620, 0.99], [620, 0.99], [645, 1.23], [645, 1.23], [733, 0.9], [733, 0.9], [788, 0.89], [788, 0.89], [845, 0.88], [845, 0.88], [878, 0.83], [878, 0.83], [923, 0.86], [923, 0.86], [960, 0.52], [960, 0.52], [994, 0.46], [994, 0.46]]}]}, "measured": ["Measured: volume 11.39 Å³/atom (diffraction)."], "ground_state": {"method": "r²SCAN", "program": "dft", "energy_above_hull_meV_per_atom": 28, "magnetic_order": "none"}, "notes_on_the_results": {"notes": ["As a check, a set that samples the zone more coarsely (2 special wavevectors, in supercells of up to 44 atoms) gives a mean coefficient of 2.5 × 10⁻⁶/K and a mean Grüneisen parameter of 0.36, both at 300 K. In one direction the two sets' coefficients differ by up to 0.5 × 10⁻⁶/K. Both sets were chosen by the learned potentials PET-OMAD and PET-MAD, which give 3.9 and 3.0 × 10⁻⁶/K for the mean coefficient at 300 K, on structures that the potentials relaxed and DFT didn't.", "At 100 K these wavevectors give a mean coefficient of 0.0 × 10⁻⁶/K, which may be far off and isn't counted as a result, since they stand poorly for the lowest modes.", "In the coarser set of wavevectors, the Grüneisen parameters of the groups of modes differ by up to 0.04, and their mean frequencies by up to 2%.", "Modes with a negative Grüneisen parameter cancel 16% of what the rest adds to the mean coefficient. In the coarser set that share is 21%.", "In so low a symmetry the expansion's principal directions needn't be the cell's axes. That of the lowest coefficient lies at 62° to a, 90° to b and 49° to c, and that of the highest at 28° to a, 90° to b and 41° to c. At the rate that holds at 300 K, β changes by +0.21° for each 1000 K.", "In DFT the crystal has no imaginary mode at the wavevectors that were calculated for these numbers, near the volume that zero-point motion gives it. It is stable throughout the zone in the learned potentials PET-OMAD, PET-MAD and PET-OMat, on structures that the potentials relaxed and DFT didn't.", "A separate calculation of its harmonic spectrum, by frozen waves, found no imaginary mode at its own wavevectors."]}, "run_times": {"this_property": ["The learned potential PET-OMAD, relaxation, and quasi-harmonic phonons in supercells (22-atom unit cell): 3.1 min on 16 vCPUs (AMD EPYC).", "The learned potential PET-MAD, relaxation, and quasi-harmonic phonons in supercells (22-atom unit cell): 4.6 min on 16 vCPUs (AMD EPYC).", "The learned potential PET-OMat, relaxation, and quasi-harmonic phonons in supercells (22-atom unit cell): 2.6 min on 16 vCPUs (AMD EPYC).", "r²SCAN single point, 41 runs (22 atoms, 96 k-points): 9 to 57 s each on 4 vCPUs, summing to 13 min.", "r²SCAN single point (22 atoms, 96 k-points): 7 s on 16 vCPUs (AMD EPYC).", "r²SCAN single point, 22 runs (22 atoms, 96 k-points): 15 to 22 s each on 4 vCPUs (AMD EPYC), summing to 6.8 min.", "r²SCAN single point, 672 runs: from 8 s (44 atoms, 24 k-points) to 67 s (88 atoms, 18 k-points) on 16 vCPUs, summing to 4.3 h.", "Together these used 73 vCPU-hours."]}}